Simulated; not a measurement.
{"formula": "UPdGa", "space_group": "P-62m", "property": "surface energy and work function", "of": {"face": "(1 0 -1 0)", "terminations": ["Ga, with Pd at 0.56 Å beneath it as cut", "UPdGa, with Ga at 1.46 Å beneath it as cut"]}, "method": {"name": "r²SCAN on a slab", "program": "dft", "known_error": "In our r²SCAN tests on four faces of Fe and Ni, work functions were 0.25 to 1.0 eV too low, and Fe's mean surface energy matched measurement; other magnets' are untested."}, "notes": ["The slab was started in the crystal's magnetic order, and no other was tried at the face.", "Its f electrons can settle in other orbitals than the crystal's, which isn't checked directly. In our tests that moved a metal's surface energy by about 0.1 J/m², and made an oxide's far too high.", "The surface stress is rough: in our test on one face of a metal, it went from 0.8 to 1.9 N/m with the mesh and the thickness.", "The moments are sizes, for each element's outermost atoms, however deep those lie. Each is within a sphere whose radius is about 0.4 of its atom's shortest bond, so a change in that bond at the face changes the value by that alone.", "The slab's two sides differ, so its energy and stress are their means, and any pair of numbers is in the order of the terminations.", "The slab is bare and stoichiometric. A learned potential (PET-OMat) chose its cut and starting positions, from which r²SCAN relaxed it, with its middle held. A reconstruction may have been missed, and no other thickness was tried.", "The values leave out spin–orbit coupling.", "The remaining notes are on the crystal's structure and ground state.", "A real form can lie above another if it is made at high pressure or temperature. DFT can also misrank two forms, as r²SCAN puts rutile above anatase, and hcp Co above bcc.", "A partly filled 5f shell has several states in r²SCAN, and a calculation can end in one that is up to 0.1 eV per atom above the lowest, with another gap and another ranking of the magnetic orders. In our tests, r²SCAN's volumes for metals with moments on uranium ran from 4% too small to 7% too large.", "DFT can miss strong correlation in the 5f bands of uranium, so the real states at the Fermi level may be quite different.", "r²SCAN can give a metal moments that are too large, or that the real one lacks, and can choose the wrong order."], "caution": "The crystal's structure or ground state is in some doubt; see the notes after the results.", "structure": {"cell": {"a": 7.096, "c": 4.112}, "sites": [["U", "3f", 0.4217, 0, 0], ["Pd", "1a", 0, 0, 0], ["Pd", "2d", "1/3", "2/3", 0.5], ["Ga", "3g", 0.7624, 0, 0.5]], "relaxed_in": "r²SCAN", "starting_structure": "a calculated one from the Materials Project", "slab": {"atoms": 36, "thickness_A": 12.3, "surface_cell": {"a": 8.2, "b": 8.2, "gamma": 60.2}}}, "values": {"mean_surface_energy_J_per_m2": 1.35, "work_function_eV": [4.14, 3.21], "mean_tensile_surface_stress_averaged_over_directions_N_per_m": 0.7, "outer_atoms_move_out_from_slab_middle_A": [{"Ga": -0.12}, {"U": 0.01, "Ga": 0.0, "Pd": -0.32}], "moment_within_spheres_of_topmost_atoms_μB": [{"U": 2.58}, {"U": 2.64}], "their_moment_within_spheres_in_the_crystal_μB": [{"U": 2.34}, {"U": 2.34}]}, "ground_state": {"method": "r²SCAN", "program": "dft", "energy_above_hull_meV_per_atom": 28, "magnetic_order": "antiferromagnetic"}, "notes_on_the_results": {"notes": ["The cut breaks 13.7 U–Ga (3.32 Å), 10.3 Pd–Ga (2.65 to 2.76 Å), 10.3 U–Pd (2.95 to 2.98 Å), 6.9 Ga–Ga (2.93 Å) and 6.9 U–U (3.67 to 3.69 Å) bonds per nm², for the two new faces together.", "Another cut of this face gives 1.38 J/m², as the mean of its two sides.", "Another cut of this face gives 1.57 J/m².", "The remaining notes are on the crystal's structure and ground state.", "The crystal lies 28 meV per atom above another structure of this formula, one from Alexandria in space group P6_3/mmc.", "The ground state's moments on uranium are the spins alone, without the orbital moments that spin–orbit coupling brings. The real moments on uranium, and their order, may be quite different, and in many such metals they vanish.", "In its magnetic order, a distortion shifts atoms by up to 0.03 Å, which is averaged out in the structure that is given."]}, "run_times": {"this_property": ["The learned potential PET-OMat, first guess at the structure, which DFT may not use (18 atoms): 13 s on 4 vCPUs (AMD EPYC).", "The learned potential PET-OMat, screening and relaxations of candidate slabs, 3 runs (at most 96 atoms): from 39 s (1 face) to 2.5 min (9 faces) on 16 vCPUs (AMD EPYC), summing to 4.9 min.", "r²SCAN relaxation in a fixed cell, 4 runs (spin-polarised, cell with vacuum): from 3.5 min (36 atoms, 25 k-points, 5 steps) to 22 min (36 atoms, 25 k-points, 20 steps) on 16 vCPUs (AMD EPYC), summing to 49 min.", "r²SCAN relaxation in a fixed cell (72 atoms, 15 k-points, spin-polarised, cell with vacuum, 8 steps): 31 min on 32 vCPUs (Intel Xeon).", "r²SCAN single point, 6 runs (spin-polarised): from 3.2 min (36 atoms, 49 k-points, cell with vacuum) to 15 min (18 atoms, 640 k-points) on 16 vCPUs, summing to 48 min.", "r²SCAN single point, 3 runs (spin-polarised): from 12 min (54 atoms, 40 k-points, cell with vacuum) to 68 min (36 atoms, 308 k-points) on 32 vCPUs (Intel Xeon), summing to 1.7 h.", "Together these used 98 vCPU-hours.", "These runs were for 5 cuts of its faces together."]}}